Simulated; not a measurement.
{"formula": "TiVO4", "space_group": "C2", "property": "band gap", "method": {"name": "HSE06, without phonons or spin–orbit coupling", "program": "dft", "known_error": "In our tests on seven magnetic oxides of Ti or V, HSE06's gap was 0.9 to 2.2 eV wider than the measured one."}, "notes": ["HSE06 can hold up moments and open a false gap in a compound that is really a metal, as many with one d electron or a mixed valence are.", "Coordinates of k are in the reciprocal axes of the conventional cell.", "The remaining notes are on the crystal's structure and ground state.", "r²SCAN+U can choose the wrong magnetic order, or give one to a crystal that really has none.", "A U can give moments to a compound with one d electron that really has none, as it does the metal SrVO₃, and VO₂, whose ions really pair.", "With a U, an order of the d orbitals can distort a crystal far more than it really does."], "caution": "The crystal's structure or ground state is in some doubt; see the notes after the results.", "structure": {"cell": {"a": 19.88, "b": 5.304, "c": 5.309, "beta": 105.24}, "sites": [["Ti", "2a", 0, 0, 0], ["Ti", "2b", 0, 0.4796, 0.5], ["Ti", "4c", 0.2475, 0.9803, 0.7579], ["V", "4c", 0.1223, 0.7287, 0.8914], ["V", "4c", 0.1274, 0.2326, 0.3908], ["O", "4c", 0.0189, 0.2368, 0.2711], ["O", "4c", 0.025, 0.7366, 0.7749], ["O", "4c", 0.1044, 0.9925, 0.1141], ["O", "4c", 0.1055, 0.4795, 0.5921], ["O", "4c", 0.1436, 0.4891, 0.1314], ["O", "4c", 0.1459, 0.9757, 0.6539], ["O", "4c", 0.225, 0.2316, 0.47], ["O", "4c", 0.2305, 0.7376, 0.9892]], "relaxed_in": "r²SCAN+U (U = 1.4 eV on Ti and 1 eV on V)", "starting_structure": "a calculated one from the Materials Project"}, "values": {"band_gap_eV": 1.96, "gap_type": "direct", "valence_top_at": "zone-boundary point k = (1, 0, 0)", "conduction_bottom_at": "zone-boundary point k = (1, 0, 0)", "least_direct_gap_eV": 1.96, "sizes_of_the_largest_moments_within_atomic_spheres_μB": {"V": 0.79}}, "ground_state": {"method": "r²SCAN+U", "program": "dft", "energy_above_hull_meV_per_atom": 27, "band_gap_eV": 0.53, "magnetic_order": "ferromagnetic", "kind_of_order_is_decided_in_this_method": false}, "notes_on_the_results": {"notes": ["Both edges belong to the majority spin.", "The remaining notes are on the crystal's structure and ground state.", "The crystal's relaxation began in space group I-42d with 24 atoms in the primitive cell, and didn't keep that symmetry.", "Another structure of this formula, one from Alexandria in space group C2/m, lies 22 meV per atom below the crystal.", "The magnetic order is undecided, since the lowest states are too close to rank with confidence.", "The gap depends on the order: in r²SCAN+U and on the same k-points, another state, with opposed spins and no net moment, has a gap that is 0.11 eV wider."]}, "run_times": {"this_property": ["HSE06 single point with band energies (24 atoms, 36 k-points, bands at 3 k-points, spin-polarised): 2.6 min on 16 vCPUs (Intel Xeon)."]}}